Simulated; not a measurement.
{"material": "amorphous SiO₂/largely crystalline HfO₂ with an oxide layer of 75% Tc and 25% Nb", "family": "dipole layers between amorphous silica and largely crystalline hafnia", "design": {"dopant": "Nb", "codopant": "Tc", "share": 75}, "added_cations_1e14_per_cm2": {"Nb": 1.81, "Tc": 5.44}, "method": "Learned potentials made this structure. NEP89 quenched the two films, and PET-MAD relaxed them, and then, with every mass set to 25 u, melted the middle of the stack at 5000 K, held it at 3200 K for 4.5 ps, cooled it to 1400 K in 9 ps and then to 100 K, and relaxed it. r²SCAN at 500 eV (PAW, Γ point, dipole correction) then relaxed it for up to 12 steps, towards 0.12 eV/Å. Atoms tagged 0 stayed where the potentials put them, and those tagged 2 moved as one body. The undoped stacks' and crystalline oxides' values were calculated beforehand in the DFT code, with the same PAW files. A threshold shift is the vacuum step of a blank, which is the same stack with a layer of HfO₂, less this stack's. In trials with Tc alone, no chain of bonds joined the silica to the hafnia in 8 of 11 cells. The shift of such a cell is that of two separate faces with the oxide between them, and not of a bonded gate stack.", "check_against_measurements": "This method missed its check: for six elements, differences between mean shifts were 0.32 V off, where 0.25 was allowed and predicting no change gives 0.44. That supports a large change's direction, and not its size. The other quantities are unchecked. No measured shift was compared for Nb. No measured shift was compared for Tc.", "limits": "There is no silicon channel, gate metal or fixed charge, and the layer was put at the interface by hand. The potentials have no explicit long-range electrostatics. PET-MAD's energies favour large dipoles more than r²SCAN's do, so it probably exaggerates differences between layers. The slab's free faces can set its gap. The melt's height is fixed by an assumed volume for each oxide, which the added thickness mostly repeats.", "note": "This is one small glass. Its step scatters from glass to glass by 0.6 to 1.2 V, depending on the layer, so only the mean of many is a prediction. A state's shares are as the DFT code divides it among the atoms, and another division would give other shares.", "zero_of_the_shifts": "The blank only adds HfO₂ to HfO₂, which should shift nothing, yet its vacuum step lies 0.26 ± 0.05 V from that of the stack with no layer, for an unknown cause. So the zero of these shifts is unsure by about that much, and those from the blank were mostly more negative than the measured ones.", "r2SCAN": {"vacuum_step_hafnia_less_silica_eV": -2.889, "slab_gap_eV": 1.723, "highest_filled_state_shares": {"Si": 0.03, "O": 0.97, "Hf": 0.0, "Tc": 0.0, "Nb": 0.0}, "lowest_empty_state_shares": {"Si": 0.0, "O": 0.49, "Hf": 0.02, "Tc": 0.49, "Nb": 0.0}, "threshold_shift_V": 0.972, "largest_force_left_eV_per_angstrom": 0.57, "dopants": {"Nb": {"effective_coordination_number": 4.99, "oxygen_bond_angstrom": 1.939, "share_of_its_oxygens_on_Si": 0.0, "share_of_its_oxygens_on_Hf": 0.8}, "Tc": {"effective_coordination_number": 3.84, "oxygen_bond_angstrom": 1.711, "share_of_its_oxygens_on_Si": 0.0, "share_of_its_oxygens_on_Hf": 0.32}}, "Si_O_Si_bridges": 48, "oxygens_on_one_Si": 0, "O_O_bonds": 0}, "structure_from_the_learned_potentials": {"cell_angstrom": [10.5, 10.5, 32.0], "elements": "Si Si O O Si O Si O O O O O Si O O O Si O O O O Si O O Si O O O O O Si O O O O O O Si O O Si O O O Si O O O O O O Si O Si O O O Si O Si Si O Si Si Si Si Si O Si O Si O O O O Hf O Hf O O Hf O O Hf Hf Hf O Hf Hf O Hf O O O O O O O O Hf Hf O O O Hf Hf O Hf O O O O O Hf O O Hf Hf O O O Hf O O O O O Hf O O O Hf Hf O O O O Hf Hf Hf O O O O Tc Tc O O Tc O O Tc O O O O O O O O Tc O O Nb O O O O Tc O O O O O O O O Nb", "tags": "1110110010101001010011110011100110001110111001110010000001111010000001102221222211111211211112222121222122122211211222111121112111222122112121211111111111111111111111111111111111", "positions_angstrom": [[9.708, 7.311, 11.796], [9.837, 4.349, 11.486], [9.513, 7.51, 10.179], [8.092, 8.083, 7.868], [0.186, 2.756, 9.191], [8.316, 7.711, 12.563], [3.524, 4.917, 7.893], [3.116, 3.634, 6.949], [1.808, 9.542, 10.342], [4.098, 6.416, 5.402], [4.153, 3.315, 11.509], [0.769, 2.7, 5.972], [1.475, 9.39, 11.935], [2.774, 8.664, 6.372], [2.64, 6.227, 7.535], [7.666, 1.381, 9.793], [5.498, 5.743, 6.034], [0.155, 4.122, 10.083], [1.29, 6.825, 5.446], [4.812, 10.078, 5.966], [2.169, 2.403, 16.546], [4.315, 4.77, 10.761], [10.24, 5.796, 12.115], [3.733, 0.651, 10.895], [6.309, 0.128, 6.16], [5.06, 5.32, 7.54], [5.509, 8.038, 12.603], [3.95, 6.141, 11.597], [3.346, 4.677, 9.466], [6.863, 2.955, 7.603], [2.055, 2.389, 6.929], [5.203, 2.079, 9.393], [9.894, 7.28, 19.874], [10.346, 6.828, 7.787], [1.585, 2.335, 8.487], [8.13, 5.674, 8.881], [0.872, 0.373, 12.392], [7.403, 0.681, 11.254], [6.081, 1.454, 11.828], [6.619, 6.899, 5.978], [10.236, 1.425, 11.826], [10.39, 1.537, 10.207], [6.846, 6.953, 10.669], [3.594, 10.123, 8.401], [2.75, 7.057, 6.141], [8.226, 4.533, 11.211], [5.845, 4.713, 10.21], [7.081, 9.593, 11.147], [6.418, 1.572, 5.401], [9.166, 7.465, 5.546], [8.748, 0.833, 12.135], [3.431, 10.082, 6.794], [10.021, 4.987, 6.035], [7.791, 7.989, 6.26], [2.642, 0.963, 6.431], [6.151, 4.342, 5.427], [6.517, 0.387, 7.745], [4.086, 7.784, 11.822], [0.306, 8.355, 12.284], [3.359, 9.86, 9.961], [4.768, 1.9, 10.96], [9.66, 3.036, 7.956], [7.267, 5.444, 10.247], [9.029, 7.041, 8.707], [10.364, 6.546, 6.176], [6.956, 3.012, 5.97], [6.589, 1.735, 8.63], [8.534, 3.008, 5.574], [9.867, 3.431, 6.381], [10.189, 2.996, 12.354], [6.931, 8.112, 11.794], [7.341, 9.453, 5.707], [5.899, 7.347, 26.593], [8.291, 9.096, 24.586], [3.091, 0.346, 26.541], [1.387, 2.241, 18.45], [5.57, 2.097, 24.782], [9.708, 0.343, 25.071], [5.898, 0.347, 26.593], [3.042, 9.098, 24.584], [8.476, 3.683, 19.17], [1.558, 2.303, 20.729], [1.719, 7.316, 22.34], [2.854, 2.099, 22.438], [0.222, 3.798, 21.26], [7.043, 9.096, 26.171], [0.014, 3.585, 19.051], [8.173, 2.045, 22.565], [4.457, 7.347, 25.067], [4.166, 7.274, 22.911], [2.68, 9.17, 22.496], [7.733, 6.23, 15.192], [6.505, 8.994, 20.917], [5.57, 5.596, 24.781], [3.041, 2.098, 24.584], [0.649, 0.343, 26.597], [3.041, 5.6, 24.584], [3.97, 9.051, 20.972], [8.339, 3.848, 26.545], [8.103, 5.719, 22.455], [1.794, 5.594, 26.171], [5.898, 3.848, 26.595], [0.319, 9.095, 24.784], [6.884, 0.558, 22.3], [7.044, 5.596, 26.172], [1.794, 2.094, 26.171], [8.88, 10.1, 16.983], [7.043, 2.096, 26.172], [0.649, 3.845, 26.599], [3.09, 3.846, 26.54], [4.065, 5.369, 20.991], [1.175, 9.086, 20.956], [8.291, 2.098, 24.587], [5.365, 7.343, 21.221], [1.687, 3.815, 22.742], [3.091, 7.347, 26.543], [9.707, 7.344, 25.072], [4.458, 3.848, 25.067], [4.138, 0.308, 22.897], [6.458, 3.222, 19.843], [9.476, 3.842, 22.953], [2.756, 5.555, 22.517], [0.319, 5.595, 24.785], [6.864, 7.351, 22.674], [4.318, 0.179, 14.309], [7.598, 7.642, 17.542], [0.318, 2.095, 24.786], [5.3, 0.121, 21.104], [4.213, 3.88, 22.987], [4.503, 2.195, 21.177], [0.651, 7.344, 26.596], [1.796, 9.093, 26.17], [9.707, 3.844, 25.072], [0.632, 0.574, 19.017], [8.34, 7.347, 26.546], [8.34, 0.345, 26.544], [5.458, 0.67, 19.166], [8.087, 9.075, 22.354], [4.458, 0.348, 25.068], [0.098, 0.372, 20.935], [5.569, 9.097, 24.781], [9.434, 0.422, 22.956], [8.291, 5.599, 24.586], [3.453, 4.542, 15.157], [4.536, 5.933, 17.753], [0.966, 7.333, 20.42], [0.698, 4.296, 14.98], [8.959, 4.894, 20.717], [2.158, 3.451, 15.077], [6.144, 9.615, 16.052], [9.34, 7.324, 22.831], [8.444, 6.457, 16.699], [10.224, 2.033, 16.862], [1.634, 0.438, 22.465], [1.951, 7.438, 19.089], [1.258, 5.521, 20.892], [8.312, 4.912, 17.69], [9.265, 2.167, 20.846], [4.214, 8.529, 10.367], [10.053, 6.908, 16.519], [8.702, 1.239, 16.717], [4.782, 6.783, 16.338], [8.06, 1.483, 15.189], [5.22, 2.327, 18.402], [5.2, 1.775, 16.57], [6.874, 3.719, 22.607], [6.516, 5.614, 21.018], [3.527, 9.915, 16.833], [4.777, 0.083, 15.919], [5.023, 6.974, 19.091], [5.427, 4.401, 17.765], [9.112, 9.615, 20.79], [2.345, 2.483, 13.713], [2.832, 8.605, 12.534], [2.917, 5.502, 17.885], [3.466, 2.572, 18.722], [7.687, 2.054, 17.983], [5.434, 4.004, 21.389]]}, "structure_after_r2SCAN": {"cell_angstrom": [10.5, 10.5, 32.0], "elements": "Si Si O O Si O Si O O O O O Si O O O Si O O O O Si O O Si O O O O O Si O O O O O O Si O O Si O O O Si O O O O O O Si O Si O O O Si O Si Si O Si Si Si Si Si O Si O Si O O O O Hf O Hf O O Hf O O Hf Hf Hf O Hf Hf O Hf O O O O O O O O Hf Hf O O O Hf Hf O Hf O O O O O Hf O O Hf Hf O O O Hf O O O O O Hf O O O Hf Hf O O O O Hf Hf Hf O O O O Tc Tc O O Tc O O Tc O O O O O O O O Tc O O Nb O O O O Tc O O O O O O O O Nb", "tags": "1110110010101001010011110011100110001110111001110010000001111010000001102221222211111211211112222121222122122211211222111121112111222122112121211111111111111111111111111111111111", "positions_angstrom": [[9.702, 7.317, 11.794], [9.836, 4.359, 11.476], [9.511, 7.512, 10.181], [8.092, 8.083, 7.868], [0.189, 2.763, 9.186], [8.302, 7.703, 12.553], [3.524, 4.917, 7.893], [3.116, 3.634, 6.949], [1.8, 9.551, 10.349], [4.098, 6.416, 5.402], [4.146, 3.306, 11.514], [0.769, 2.7, 5.972], [1.47, 9.4, 11.939], [2.774, 8.664, 6.372], [2.64, 6.227, 7.535], [7.673, 1.388, 9.789], [5.498, 5.743, 6.034], [0.161, 4.127, 10.084], [1.29, 6.825, 5.446], [4.812, 10.078, 5.966], [2.668, 2.477, 16.662], [4.312, 4.764, 10.765], [10.24, 5.802, 12.121], [3.739, 0.644, 10.898], [6.309, 0.128, 6.16], [5.06, 5.32, 7.54], [5.504, 8.048, 12.59], [3.946, 6.139, 11.606], [3.35, 4.679, 9.469], [6.863, 2.955, 7.603], [2.055, 2.389, 6.929], [5.205, 2.081, 9.394], [10.414, 7.202, 20.025], [10.346, 6.828, 7.787], [1.585, 2.335, 8.487], [8.13, 5.674, 8.881], [0.876, 0.391, 12.406], [7.405, 0.683, 11.24], [6.086, 1.453, 11.825], [6.619, 6.899, 5.978], [10.236, 1.438, 11.823], [10.396, 1.544, 10.209], [6.829, 6.958, 10.653], [3.594, 10.123, 8.401], [2.75, 7.057, 6.141], [8.226, 4.547, 11.208], [5.844, 4.704, 10.229], [7.082, 9.596, 11.136], [6.418, 1.572, 5.401], [9.166, 7.465, 5.546], [8.75, 0.839, 12.126], [3.431, 10.082, 6.794], [10.021, 4.987, 6.035], [7.791, 7.989, 6.26], [2.642, 0.963, 6.431], [6.151, 4.342, 5.427], [6.517, 0.387, 7.745], [4.079, 7.784, 11.812], [0.293, 8.371, 12.285], [3.353, 9.862, 9.956], [4.77, 1.897, 10.956], [9.66, 3.036, 7.956], [7.26, 5.448, 10.239], [9.029, 7.041, 8.707], [10.364, 6.546, 6.176], [6.956, 3.012, 5.97], [6.589, 1.735, 8.63], [8.534, 3.008, 5.574], [9.867, 3.431, 6.381], [10.18, 3.01, 12.358], [6.926, 8.114, 11.775], [7.341, 9.453, 5.707], [6.373, 7.26, 26.701], [8.766, 9.009, 24.694], [3.566, 0.259, 26.649], [1.924, 2.222, 18.555], [6.044, 2.01, 24.89], [10.182, 0.256, 25.179], [6.373, 0.26, 26.701], [3.516, 9.01, 24.692], [8.95, 3.908, 19.157], [2.17, 2.347, 20.759], [2.249, 7.236, 22.414], [3.372, 2.042, 22.507], [0.716, 3.709, 21.346], [7.517, 9.009, 26.279], [0.441, 3.507, 19.128], [8.703, 1.957, 22.673], [4.931, 7.26, 25.174], [4.674, 7.19, 23.016], [3.208, 9.106, 22.579], [8.512, 6.763, 15.422], [7.034, 8.914, 21.04], [6.044, 5.509, 24.889], [3.515, 2.011, 24.692], [1.124, 0.256, 26.705], [3.515, 5.513, 24.692], [4.502, 8.979, 21.066], [8.814, 3.76, 26.653], [8.616, 5.643, 22.574], [2.269, 5.507, 26.279], [6.373, 3.761, 26.703], [0.794, 9.008, 24.891], [7.392, 0.499, 22.388], [7.518, 5.509, 26.28], [2.269, 2.007, 26.279], [8.971, 10.307, 16.795], [7.518, 2.008, 26.28], [1.123, 3.758, 26.707], [3.564, 3.759, 26.648], [4.59, 5.268, 21.098], [1.735, 8.996, 20.999], [8.765, 2.01, 24.695], [5.897, 7.266, 21.34], [2.17, 3.734, 22.851], [3.565, 7.26, 26.65], [10.181, 7.257, 25.18], [4.932, 3.76, 25.175], [4.635, 0.226, 22.999], [7.007, 3.211, 19.926], [9.969, 3.767, 23.067], [3.266, 5.46, 22.612], [0.793, 5.507, 24.893], [7.378, 7.274, 22.795], [4.389, 0.575, 14.346], [7.859, 7.984, 17.792], [0.793, 2.008, 24.894], [5.84, 0.053, 21.187], [4.708, 3.804, 23.09], [5.045, 2.115, 21.281], [1.125, 7.257, 26.704], [2.27, 9.006, 26.278], [10.181, 3.757, 25.18], [1.208, 0.538, 19.118], [8.814, 7.26, 26.654], [8.814, 0.258, 26.652], [6.185, 0.658, 19.298], [8.61, 9.006, 22.456], [4.933, 0.261, 25.176], [0.61, 0.282, 20.996], [6.044, 9.01, 24.889], [9.914, 0.296, 23.085], [8.765, 5.511, 24.694], [3.956, 4.479, 15.119], [5.054, 5.823, 17.865], [1.514, 7.248, 20.49], [1.221, 4.652, 15.506], [9.5, 4.848, 20.847], [2.516, 3.609, 15.252], [6.496, 9.603, 15.323], [9.859, 7.234, 22.955], [8.965, 6.984, 17.016], [10.757, 1.926, 16.915], [2.144, 0.386, 22.496], [2.447, 7.32, 19.121], [1.79, 5.435, 20.962], [8.888, 5.353, 17.893], [9.888, 2.04, 21.037], [4.2, 8.525, 10.36], [10.502, 7.652, 17.09], [9.139, 1.457, 16.593], [5.256, 6.694, 16.459], [8.687, 1.882, 15.035], [5.837, 2.244, 18.427], [5.879, 1.588, 16.62], [7.375, 3.615, 22.715], [7.046, 5.539, 21.142], [4.16, 9.768, 16.745], [5.209, 0.09, 15.728], [5.542, 6.856, 19.205], [6.011, 4.331, 17.836], [9.655, 9.504, 20.888], [2.281, 2.734, 13.851], [2.831, 8.613, 12.541], [3.456, 5.317, 18.022], [4.076, 2.392, 18.751], [8.217, 2.365, 17.879], [5.967, 3.909, 21.481]]}, "run_times": ["melt and quench of 2 cells with the learned potential PET-MAD, 64 runs (178 atoms): 2,289 to 5,426 s each on 4 vCPUs (AMD EPYC, Intel Xeon).", "r²SCAN relaxation, 127 runs (178 atoms): 216 to 880 s each on 16 vCPUs (AMD EPYC, Intel Xeon).", "HSE06 single point, 4 runs (178 atoms): 954 to 1,669 s each on 16 vCPUs (AMD EPYC, Intel Xeon)."]}